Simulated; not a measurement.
{"formula": "Ca2ZnPN", "space_group": "P2_1/m", "property": "lattice thermal conductivity", "of": {"temperature_K": 300}, "method": {"name": "the phonons' Boltzmann equation with three-phonon, four-phonon and isotope scattering, and wave-like tunnelling between branches, on forces from r²SCAN", "program": "The DFT code, phono3py 4.13 and FourPhonon 1.3, with our own scripts for the force constants", "known_error": "In our test of r²SCAN near 300 K on 44 crystals that are bonded in three dimensions, it lay typically 13% above single crystals' measured values and 50% above polycrystals', and one in ten was off by a factor of 2."}, "notes": ["The crystal is taken as perfectly ordered, and any mixing of its elements on one kind of site, as in a solid solution, would usually lower the conductivity, and greatly if their masses differ widely.", "The conductivity is a mean over directions, for the perfect lattice as it is at 0 K, whether or not that survives to this temperature.", "The force constants were fitted to the forces in 142 randomly displaced supercells, with Born charges found by perturbation theory with r²SCAN.", "The strongest bonds set the cubic forces' share, which says little of a loosely held atom.", "The carriers' medians are weighted by the heat that each mode carries, and that of the free path needn't be the product of the other two. These medians follow whichever modes still carry the heat, so more scattering can raise them.", "Branches are counted from the lowest at each wavevector.", "The phonons' mesh has 945 wavevectors, and a listed mode's share of the heat is that of all its equivalent wavevectors together. The modes nearest Γ also stand for the longer waves that the mesh misses, so their shares, and those of the lowest frequencies, depend on the mesh.", "Tunnelling between branches is in the conductivity, and is left out of the shares of the heat and of the medians.", "An element's sites are numbered in the order in which the structure lists them.", "Wavevectors q are in the reciprocal axes of the conventional cell.", "The remaining notes are on the crystal's structure and ground state.", "The gap in r²SCAN is typically 20 to 30% too narrow, by our tests."], "structure": {"cell": {"a": 6.582, "b": 3.768, "c": 7.902, "beta": 107.37}, "sites": [["Ca", "2e", 0.1739, 0.25, 0.3755], ["Ca", "2e", 0.194, 0.25, 0.9657], ["Zn", "2e", 0.5264, 0.25, 0.7457], ["P", "2e", 0.6902, 0.25, 0.3029], ["N", "2e", 0.8301, 0.25, 0.8271]], "relaxed_in": "r²SCAN", "starting_structure": "a calculated one from the Alexandria database"}, "values": {"conductivity_W_per_m_K": 5.2, "conductivity_by_axis_W_per_m_K": {"a": 5.1, "b": 6.6, "c": 3.6}, "principal_conductivities_W_per_m_K": [3.5, 5.6, 6.6], "isotopically_pure_conductivity_W_per_m_K": 5.3, "conductivity_in_100_nm_grains_W_per_m_K": 3.5, "conductivity_by_axis_within_one_100_nm_grain_W_per_m_K": {"a": 3.4, "b": 4.7, "c": 2.2}, "frequency_below_which_heat_is_carried_in_100_nm_grains_cm-1": {"50%": 87, "90%": 207}, "percent_of_heat_by_the_lowest_three_branches_in_100_nm_grains": 60, "lattice_thermal_diffusivity_mm2_per_s": 2.7, "isochoric_heat_capacity_MJ_per_m3_K": 1.94, "heat_carriers": {"median_free_path_nm": 32, "median_speed_km_per_s": 3.2, "median_lifetime_ps": 9.6, "percent_of_heat_capacity_that_carries_half_the_heat": 0.97}, "frequency_below_which_heat_is_carried_cm-1": {"50%": 63, "90%": 167}, "percent_of_heat_by_frequency_cm-1": {"0 to 25": 10, "25 to 50": 25, "50 to 75": 23, "75 to 100": 14, "100 to 125": 11, "125 to 150": 5, "150 to 175": 2, "175 to 200": 2, "200 to 225": 2, "225 to 250": 1, "over 250": 5}, "percent_of_heat_by_branch": {"1": 22, "2": 28, "3": 22, "4": 5, "5": 5, "6": 3, "7 to 30": 15}, "modes_that_carry_the_most_heat": [{"branch": 1, "at": "q = (1/9, 0, 0)", "equivalent_wavevectors": 2, "frequency_cm-1": 20, "speed_km_per_s": 3.3, "lifetime_ps": 160, "percent_of_heat": 2.8}, {"branch": 3, "at": "q = (0, 1/15, 0)", "equivalent_wavevectors": 2, "frequency_cm-1": 42, "speed_km_per_s": 6.9, "lifetime_ps": 32, "percent_of_heat": 2.6}, {"branch": 2, "at": "q = (0, 1/15, 1/7)", "equivalent_wavevectors": 4, "frequency_cm-1": 34, "speed_km_per_s": 3.7, "lifetime_ps": 63, "percent_of_heat": 2.5}, {"branch": 3, "at": "q = (0, 0, 1/7)", "equivalent_wavevectors": 2, "frequency_cm-1": 36, "speed_km_per_s": 5.6, "lifetime_ps": 42, "percent_of_heat": 2.3}, {"branch": 3, "at": "q = (1/9, 0, −1/7)", "equivalent_wavevectors": 2, "frequency_cm-1": 40, "speed_km_per_s": 5.4, "lifetime_ps": 41, "percent_of_heat": 2.1}, {"branch": 2, "at": "q = (1/9, 1/15, −1/7)", "equivalent_wavevectors": 4, "frequency_cm-1": 35, "speed_km_per_s": 3.6, "lifetime_ps": 57, "percent_of_heat": 2.1}, {"branch": 3, "at": "q = (1/9, 1/15, 0)", "equivalent_wavevectors": 4, "frequency_cm-1": 56, "speed_km_per_s": 6.5, "lifetime_ps": 16, "percent_of_heat": 1.9}, {"branch": 2, "at": "q = (0, 1/15, 0)", "equivalent_wavevectors": 2, "frequency_cm-1": 24, "speed_km_per_s": 4.1, "lifetime_ps": 64, "percent_of_heat": 1.8}], "heat_capacity_weighted_anharmonic_linewidth_percent_of_frequency": 1.7, "cubic_forces_at_classical_thermal_displacements_percent_of_harmonic": 19, "four_phonon_percent_of_heat_carrying_phonons_scattering": 5, "tunnelling_percent_of_conductivity": 4}, "ground_state": {"method": "r²SCAN", "program": "dft", "energy_above_hull_meV_per_atom": 16, "magnetic_order": "none"}, "notes_on_the_results": {"notes": ["The direction of the lowest principal value lies 10° from c.", "The conductivity would be 5% higher without four-phonon scattering, and 1% lower in the relaxation-time approximation.", "Our own correction for the longest sound waves, which phono3py's mesh samples poorly, gives 13% of the conductivity.", "The grains' walls are taken to scatter every phonon. The conductivity in grains includes 0.19 W/(m K) of tunnelling, which was calculated again with the walls' scattering added to the modes' widths. The values by axis within one grain include tunnelling.", "Tunnelling isn't calculated again for the mean values without four-phonon scattering and with one isotope of each element, but is held at 0.18 W/(m K).", "By the fitted force constants, the lowest optical mode at Γ is 82 cm⁻¹, with 66% of its kinetic energy on Zn and 27% on Ca (21% on Ca1); and the lowest mode of the waves that double the cell, at q = (0, 0, 1/2), is 57 cm⁻¹, moving the atoms mostly along a, with 45% of its kinetic energy on Zn, 34% on Ca (23% on Ca2 and 10% on Ca1) and 14% on P. A mode can be low because its atoms are heavy, so these shares needn't show which atom is held most loosely.", "A separate calculation of its harmonic spectrum, by frozen waves, found no imaginary mode at its own wavevectors."]}, "run_times": {"this_property": ["Drawing of randomly displaced supercells: 2 s on 4 vCPUs (AMD EPYC).", "r²SCAN single point, 98 runs: from 6 s (50 atoms, 2×2×2 k-mesh) to 18 s (50 atoms, 12 k-points) on 16 vCPUs, summing to 19 min.", "r²SCAN single point, 48 runs: from 16 s (30 atoms, 10 k-points) to 25 s (40 atoms, 2×2×2 k-mesh) on 4 vCPUs (AMD EPYC), summing to 16 min.", "r²SCAN DFPT permittivity and Born charges with their ground state (10 atoms, 80 k-points, 252-point k-mesh for the density and further k-points of its own for the field's response): 82 s on 16 vCPUs (AMD EPYC).", "phono3py and FourPhonon, phonon Boltzmann transport with three-phonon scattering and randomly sampled four-phonon processes, after a fit of force constants to given forces (10 atoms, 945 three-phonon q-points): 9.0 min on 16 vCPUs (AMD EPYC).", "Together these used 8.9 vCPU-hours."]}}